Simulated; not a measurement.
{"film": "amorphous In–Ga–Zn oxide (In:Ga:Zn = 2:1:1)", "defect": "one added H", "method": "Plane-wave PAW DFT in VASP 6.6.1, with the potentials In_d, Ga_d_GW, Zn, O and H, at 450 eV, in a periodic amorphous cell of about 72 metal atoms, made self-consistent at the one k-point (¼, ¼, ¼). Each run begins with a rough one in PBEsol, which in a charged cell gives a BRMIX warning, as it starts from neutral atoms. Every run is a single point at a structure that r²SCAN relaxed in our DFT code, in a cell that a learned potential had quenched. A defect's structure is a minimum from a search about one site. It needn't be the lowest there, nor its charge the stable one. The cell has one defect for about 100 O, and a uniform background cancels any charge. Its O are matched to the perfect film's by the least movement, which also names any vacant site, and a distance from the defect is from the nearest of that site and its H. r²SCAN and LAK are meta-GGAs, and HSE06 is a screened hybrid. A shift is a core electron's binding energy, as XPS sees it, less its element's mean in the perfect cell. An initial-state shift has no hole, and is that of the depth of r²SCAN's 1s level, for the metals too. A shift with the hole comes from the cost in total energy of taking an electron from one atom's O 1s, In 3d, Ga 2p or Zn 2p shell and out of the cell, while the valence electrons relax, without spin, and the atoms and the other core electrons are held. That cost less the 1s level's depth is set against its mean over eight O, or two atoms of that metal, drawn at random from the perfect cell, and the difference is added to the initial-state shift. A defect's cell is aligned with the perfect one on the levels of the half of the atoms that lie furthest from the defect. The atoms described are any hydroxyl's O, the nearest metal to any H on metal and, where electrons are trapped, the nearby metal or pair of metals whose spheres gain most s electrons in r²SCAN. Beside an H, those must also match the metals that hold the electrons in our DFT code. If that leaves no O or no metal, the most changed one is added, which is that within 4 Å whose 1s level the defect moves most, up or down. In, Ga and Zn count as bonded to O within 2.65, 2.35 and 2.5 Å, and to H within 2.45, 2.2 and 2.25, and H to O within 1.3.", "film's_making": "The film is modelled by 8 cubic, periodic and stoichiometric cells of 171 atoms, with no surface and no hydrogen of their own. A learned potential cooled each from a melt, at 10 K/ps from 1,900 to 700 K, at no pressure. r²SCAN relaxed the cells to zero pressure, though a cube keeps a shear stress of about 1 GPa, and aged them: it put a vacancy (neutral, and +2) or a proton at each O, or a hydride beside each metal atom, relaxed, undid that and relaxed again, and kept any form that was over 0.04 eV lower with no O–O or metal–metal bond. A wider search can still find lower ones. A sputtered or ALD film isn't made so, and its structure may differ.", "known_errors": "An initial-state shift can have the wrong sign beside a defect: in our first 450 or so defects, r²SCAN's hole added 0.4 to 1.0 eV at a hydroxyl, and took 0.3 to 1.0 eV from a metal with trapped electrons, 0.2 ± 0.1 from a hydride's metal and 0.1 ± 0.2 from an O beside a vacancy. Beside a charged defect that was alone, with no free carriers, the shifts would be roughly 0.2 eV higher for each positive charge and lower for each negative one, which can be 100% of them, and that isn't added. The few drawn atoms leave the zero of the shifts with a hole unsure by about 0.04 eV, or 8% of a shift of 0.5 eV. In five defects' cells, a cutoff of 600 eV or four k-points moved r²SCAN's shifts by at most 0.01 eV, or 2% of their mean size. Between gases, such shifts were within about 5% of those of PySCF with all electrons, though each metal had only two or three gases. No larger cell was tried, and no second code has repeated a film.", "lab_check": "Against hydroxyls' measured O 1s shifts in eight crystalline hydroxides and oxyhydroxides, r²SCAN's were 14% (0.16 eV) off on average, mostly too small, which passes our bar of 25%. LAK's and HSE06's were 12% off. In amorphous InGaZnO₄, ZnGa₂O₄ and ZnAl₂O₄, seven separations of O 1s from a metal's line, less the same in that metal's own oxide, were 92% (0.23 eV) off in r²SCAN, which misses that bar, though the sources themselves scatter by 0.1 to 0.3 eV. The shifts of metal–metal bonds in GaSe and InSe had the right sign and were 33% too small, but are too few for a test. No shift at a vacancy or a hydride was checked.", "series": "XPS shifts: added H atoms in amorphous In–Ga–Zn oxide (In:Ga:Zn = 2:1:1)", "cell": {"name": "cell 4, site 151", "atoms_with_no_defect": "In36 Ga18 Zn18 O99", "side_Å": 13.0, "film's_density_g/cm³": 6.1}, "charge": "−1", "hydrogen_is": "H on metal", "atoms_within_4_Å_of_the_defect_or_described_below,_by_their_numbers_in_this_cell,_xyz_in_Å": "H 171: 0.00 0.00 0.00; Zn 58: 0.35 1.63 0.43; Zn 64: -1.37 -0.51 1.07; In 6: 0.93 -0.31 -1.82; O 157: 0.03 1.74 -1.70; O 162: 1.79 -1.67 -0.42; O 113: -1.08 -2.32 0.01; O 150: -1.20 1.41 1.78; O 151: 1.78 1.08 1.64; O 165: -2.64 -0.03 -0.61; O 95: 0.01 -1.38 2.56; O 81: -0.89 -0.99 -2.82; In 3: 0.73 -2.91 0.91; O 102: 2.88 0.50 -1.28; In 12: -2.13 1.51 -1.95; Ga 40: 1.44 -0.27 2.96; Ga 39: 3.26 -0.59 0.27; In 31: -2.29 -1.99 -1.67; O 112: 0.66 3.59 0.69; O 145: 2.87 -1.18 2.05; O 103: -3.13 -1.53 1.63; Zn 70: -2.83 2.33 1.23; O 91: -2.31 3.18 -0.46", "about_this_form": ["This form came from a search for H on metal, which usually isn't the lowest at this charge: in r²SCAN a hydroxyl beside a metal–metal bond is often lower."], "atoms": [{"line": "O 1s of atom 150", "is": "the most changed O within 4 Å", "neighbours_(and_how_many_O_each_metal_has)": "Ga at 1.85 Å (4 O), Zn at 1.95 Å (4 O), Zn at 2.05 Å (5 O), Zn at 2.07 Å (4 O)", "from_the_defect_Å": 2.57, "in_the_perfect_film": "Ga at 1.89 Å (4 O), Zn at 1.98 Å (5 O), Zn at 2.00 Å (4 O), Zn at 2.04 Å (4 O)", "moved_from_there_Å": 0.14, "initial-state_shift_in_r²SCAN_eV": 0.1, "of_which_the_change_from_the_perfect_film_eV": -0.43, "shift_with_the_hole_eV": {"r²SCAN": 0.26, "LAK": 0.24, "HSE06": 0.22}}, {"line": "Zn 2p of atom 58", "is": "the nearest metal to an H on metal", "neighbours": "O at 1.96, 2.00, 2.07 and 2.16 Å; H at 1.72 Å; nearest metal Zn at 2.81 Å", "from_the_defect_Å": 1.72, "in_the_perfect_film": "O at 1.92, 1.95, 2.00 and 2.04 Å; nearest metal Ga at 3.03 Å", "moved_from_there_Å": 0.09, "initial-state_shift_in_r²SCAN_eV": 0.11, "of_which_the_change_from_the_perfect_film_eV": -0.04, "shift_with_the_hole_eV": {"r²SCAN": -0.1, "LAK": -0.09, "HSE06": -0.14}}], "other_atoms_within_4_Å": {"columns": "the atom (and its neighbours), its distance from the defect in Å, its initial-state shift in r²SCAN, and the change in that from the perfect film, in eV", "rows": ["Zn 64 (5 O and 1 H, was 5 O) 1.81 -0.06 -0.21", "In 6 (5 O and 1 H, was 6 O) 2.07 0.39 0.13", "O 157 (In2Zn2) 2.43 -0.09 -0.31", "O 162 (In2Ga) 2.49 -0.71 -0.08", "O 113 (In2Zn2) 2.56 -0.39 -0.12", "O 151 (Ga2Zn) 2.66 -0.27 -0.30", "O 165 (In3Zn) 2.71 -0.02 -0.04", "O 95 (In2GaZn) 2.91 0.07 -0.05", "O 81 (In3) 3.12 0.39 0.02", "In 3 (6 O) 3.14 -0.16 0.14", "O 102 (InGa2) 3.19 -0.06 0.10", "In 12 (5 O) 3.26 0.30 0.02", "Ga 40 (5 O) 3.30 0.10 -0.12", "Ga 39 (5 O) 3.32 -0.31 0.14", "In 31 (5 O) 3.46 0.05 -0.05", "O 112 (Ga2Zn2) 3.71 0.47 0.05", "O 145 (InGa2) 3.72 -0.31 -0.04", "O 103 (In2Zn2) 3.84 0.28 -0.01", "Zn 70 (4 O) 3.86 0.20 -0.12", "O 91 (In2GaZn) 3.96 0.52 -0.02"]}, "initial-state_shifts_in_r²SCAN_of_the_cell's_99_O": {"mean_change_from_the_perfect_film_of_the_13_within_4_Å_eV": -0.09, "greatest_eV": {"here": 0.82, "at_the_same_sites_in_the_perfect_film": 0.82}, "number_over_+0.8_eV": {"here": 1, "at_the_same_sites_in_the_perfect_film": 1}}, "rough_addition_to_the_shifts_beside_the_defect_if_it_were_alone,_with_no_background_or_free_carriers,_as_a_point_charge_in_the_film's_calculated_static_permittivity_eV": -0.19, "mean_seconds_for_one_hole_on_16_vCPUs,_with_the_last_two_starting_from_r²SCAN's_orbitals": {"the start in PBEsol": 294, "r²SCAN": 484, "LAK": 590, "HSE06": 2934}, "run_times": ["r²SCAN ground state, with core levels and field gradients, in VASP, 2 runs (171 to 172 atoms): 772 to 818 s each on 16 vCPUs (AMD EPYC).", "single points with a core hole in r²SCAN, then LAK, then HSE06, in VASP, 2 runs (172 atoms): 4,107 to 4,498 s each on 16 vCPUs (AMD EPYC).", "LAK ground state, with core levels and field gradients, in VASP (172 atoms): 824 s on 16 vCPUs (Intel Xeon).", "HSE06 ground state, with core levels and field gradients, in VASP (172 atoms): 2,539 s on 16 vCPUs (Intel Xeon)."]}